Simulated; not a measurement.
{"formula": "Na6SnI8", "space_group": "Fm-3m", "property": "refractive index and optical absorption", "method": {"name": "r²SCAN+rVV10 by independent particles, moved to HSE06's gap, without excitons, local fields, phonons or spin–orbit coupling", "program": "dft", "known_error": "In our tests on 54 crystals with direct gaps over 1.2 eV, it missed the refractive index measured below the gap by 3% on average, while Abbe numbers were about a quarter too high, and absorption near the edge was often only half the measured."}, "notes": ["The onsets share the error of HSE06's gap. In our tests on 31 oxides and halides of Zn, Cd, Ga, In, Ge, Sn or Sb, HSE06's gap was nearly always narrower than the measured one, by 0.55 eV on average.", "The remaining notes are on the crystal's structure and ground state.", "The gap of a halide in r²SCAN+rVV10 is typically 25 to 35% too narrow, by our tests."], "caution": "Some of these results are doubtful; see the notes after them.", "values": {"refractive_index_at_long_wavelengths": 2.02, "electronic_permittivity": 4.07, "refractive_index_at_589_nm": 2.11, "abbe_number": 14, "onset_of_direct_absorption_at_1_per_μm_eV": 3.58, "onset_above_band_gap_eV": 0.22, "onset_of_direct_absorption_at_10_per_μm_eV": 3.67, "direct_absorption_at_589_nm_per_μm": 0, "efficiency_of_an_ideal_solar_cell_0.5_μm_thick_by_direct_absorption_percent": 0.9}, "structure": {"cell": {"a": 12.773}, "sites": [["Na", "24d", 0, 0.25, 0.25], ["Sn", "4a", 0, 0, 0], ["I", "8c", 0.25, 0.25, 0.25], ["I", "24e", 0.2499, 0, 0]], "relaxed_in": "r²SCAN+rVV10", "starting_structure": "a calculated one from the Alexandria database"}, "ground_state": {"method": "r²SCAN+rVV10", "program": "dft", "energy_above_hull_meV_per_atom": 2, "magnetic_order": "none"}, "notes_on_the_results": {"notes": ["Every transition is moved up by 0.42 eV, which makes the least direct gap 3.58 eV, as in HSE06. The band gap in HSE06 is 3.37 eV, and without phonons nothing is absorbed between the two.", "The transition across r²SCAN+rVV10's least direct gap, at L, is allowed: its Kane energy 2|p|²/m is 1.75 eV, as a mean over polarisations.", "Up to 11 eV, the mean ε₂, smoothed by 0.1 eV, has peaks of 3.7 at 4.2 eV, 5.1 at 5.2 eV, 8.0 at 7.4 eV and 5.8 at 8.6 eV.", "Spin–orbit coupling, which is left out, narrows the least direct gap by 0.12 eV, and may move the onsets by as much."]}, "run_times": {"this_property": ["HSE06 single point with band energies (15 atoms, 16 k-points, bands at 2 k-points): 43 s on 16 vCPUs (Intel Xeon).", "r²SCAN+rVV10 single point with independent-particle optics (15 atoms, 3×3×3 k-mesh, 191 bands, k·p interpolation between the k-points): 84 s on 4 vCPUs (Intel Xeon).", "r²SCAN+rVV10 single point with independent-particle optics (15 atoms, 3×3×3 k-mesh, 1 k-point for the optics, 36 empty bands): 41 s on 4 vCPUs (Intel Xeon).", "Together these used 20 vCPU-minutes."]}}